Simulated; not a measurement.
{"formula": "NbNi3Al2", "space_group": "P4/mmm", "property": "orbital make-up of the electronic states", "method": {"name": "r²SCAN, with Löwdin's projections of the states", "program": "our DFT code", "known_error": "In our tests on 61 crystals, our DFT code and VASP agreed within 0.05 eV on a centre and 1 point on a share nine times in ten, but another choice of orbitals often changes a share by 10 to 60% of itself, and typically moves a centre by 0.1 eV, or by 0.3 for an early metal's d and 0.7 for a metal's p."}, "notes": ["Our DFT code projects the states on free atoms' orbitals, made orthogonal by Löwdin's method, and our own script averages over energy, so counts and shares are approximate.", "A shell's centre is the mean energy of the middle 80% of its filled states, over all its element's atoms, and its marks are the means around their 10% and 90% points. Its count includes its share of the bonds, so a formally empty shell has one too.", "Energies are from the Fermi level, and states are counted down to −12 eV, or −17 for Nb 4d and Al 3p. A shell may have gaps between its marks, so its centre is a mean and needn't be a level. Weight in a distant band can pull a mark far out, and the centre too.", "Densities of states are of both spins, and are converged to about 5%, except beside narrow peaks and in dips. Those at the Fermi level are averaged over about 0.1 eV, so beside a steep edge they take in its tail.", "The rest of the states lies in shells that aren't named, such as most elements' outer s, or in no orbital, as between the atoms. Most metals' empty p shells aren't projected on, so their neighbours' counts and shares take in part of that weight."], "structure": {"cell": {"a": 2.821, "c": 9.413}, "sites": [["Nb", "1a", 0, 0, 0], ["Ni", "1d", 0.5, 0.5, 0.5], ["Ni", "2h", 0.5, 0.5, 0.1963], ["Al", "2g", 0, 0, 0.3448]], "relaxed_in": "r²SCAN", "starting_structure": "a calculated one from the Alexandria database"}, "values": {"filled_shells": {"Nb 4d": {"electrons_per_atom": 4.3, "centre_eV": -2.46, "lower_mark_eV": -4.5, "upper_mark_eV": -0.5}, "Ni 3d": {"electrons_per_atom": 8.9, "centre_eV": -2.45, "lower_mark_eV": -4.0, "upper_mark_eV": -1.2}, "Al 3p": {"electrons_per_atom": 2.5, "centre_eV": -4.52, "lower_mark_eV": -8.3, "upper_mark_eV": -1.3}}, "states_at_the_fermi_level_per_eV_per_atom": 0.62, "mean_states_per_eV_per_atom_in_ranges_from_the_fermi_level": {"−1.5 to 0 eV": 0.64, "−0.3 to 0 eV": 0.61, "0 to 0.3 eV": 0.72, "0 to 1.5 eV": 0.45}, "shares_at_the_fermi_level_percent": {"Ni 3d": 48, "Nb 4d": 29, "Al 3p": 13, "the rest": 10}, "states_at_the_fermi_level_per_eV_per_atom_of_its_element": {"Nb 4d": 1.08, "Ni 3d": 0.6, "Al 3p": 0.24}}, "ground_state": {"method": "r²SCAN", "program": "our DFT code", "energy_above_hull_meV_per_atom": 25, "magnetic_order": "none"}, "notes_on_the_results": {"notes": ["Within 1.5 eV of the Fermi level the density of states, per eV and atom and averaged over about 0.1 eV, is highest (0.87) at the lower end of that range. Within 1.5 eV of the Fermi level it is lowest (0.25) at the upper end of that range."]}, "run_times": {"this_property": ["Our DFT code, r²SCAN single point with density of states (6 atoms, 676 k-points, 3,703-point k-mesh for the density of states): 29 s on 4 vCPUs (AMD EPYC)."]}}